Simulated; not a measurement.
{"series": "B on Ga in GaN", "what_changes": "the dopant's concentration, and with it the shape of its ordered array", "about": "These values are gathered from the members' own records, and the series may have further members that aren't given here. A pair of members is compared in the methods that have both. The methods disagree on it if two put it in opposite orders, each by more than any stated margin, and it's otherwise too close to tell if one is within that margin. Signs are counted likewise. A percentage is null where the mean size is within the margin. Agreement between methods doesn't show that they're right.", "quantities": [{"quantity": "free electrons for each dopant, with holes negative", "methods_and_checks": ["Plane-wave PAW calculations in VASP 6.6.1 (our patched build) of ordered supercells with the undoped lattice, on r²SCAN's structures (with rVV10 in a layered host), with no spin–orbit coupling. Our own script unfolds their bands onto the host's."], "members": [{"member": "1.39% of the Ga sites (6.1×10²⁰ cm⁻³)", "r²SCAN": 0.0, "TASK": 0.0, "LAK": 0.0}, {"member": "2.78% of the Ga sites (1.2×10²¹ cm⁻³)", "HSE06": 0.0, "r²SCAN": 0.0, "TASK": 0.0, "LAK": 0.0}, {"member": "6.25% of the Ga sites (2.7×10²¹ cm⁻³)", "HSE06": 0.0, "r²SCAN": 0.0, "TASK": 0.0, "LAK": 0.0}], "agreement": {"margin": 0.15, "all methods": {"on_each_member's_sign": {"agree": 0, "disagree": 0, "too_close_to_tell": 3}, "on_each_pair's_order": {"agree": 0, "disagree": 0, "too_close_to_tell": 3}}, "TASK against r²SCAN": {"on_each_member's_sign": {"agree": 0, "disagree": 0, "too_close_to_tell": 3}, "on_each_pair's_order": {"agree": 0, "disagree": 0, "too_close_to_tell": 3}, "mean_difference": 0.0, "mean_absolute_difference_as_percent_of_the_mean_size": null, "mean_absolute_difference_in_changes_between_members_as_percent_of_their_mean_size": null}, "LAK against r²SCAN": {"on_each_member's_sign": {"agree": 0, "disagree": 0, "too_close_to_tell": 3}, "on_each_pair's_order": {"agree": 0, "disagree": 0, "too_close_to_tell": 3}, "mean_difference": 0.0, "mean_absolute_difference_as_percent_of_the_mean_size": null, "mean_absolute_difference_in_changes_between_members_as_percent_of_their_mean_size": null}, "HSE06 against r²SCAN": {"on_each_member's_sign": {"agree": 0, "disagree": 0, "too_close_to_tell": 2}, "on_each_pair's_order": {"agree": 0, "disagree": 0, "too_close_to_tell": 1}, "mean_difference": 0.0, "mean_absolute_difference_as_percent_of_the_mean_size": null, "mean_absolute_difference_in_changes_between_members_as_percent_of_their_mean_size": null}}}, {"quantity": "the gap between the cell's own filled and empty bands, at the undoped lattice, in eV", "methods_and_checks": ["Plane-wave PAW calculations in VASP 6.6.1 (our patched build) of ordered supercells with the undoped lattice, on r²SCAN's structures (with rVV10 in a layered host), with no spin–orbit coupling. Our own script unfolds their bands onto the host's. It's over the k-points that were run, and counts the dopant's own bands. It's negative where they overlap, and isn't given where the carriers are clearly free or a band is partly filled. "], "members": [{"member": "1.39% of the Ga sites (6.1×10²⁰ cm⁻³)", "r²SCAN": 2.302, "TASK": 2.954, "LAK": 2.668}, {"member": "2.78% of the Ga sites (1.2×10²¹ cm⁻³)", "HSE06": 3.138, "r²SCAN": 2.273, "TASK": 2.921, "LAK": 2.637}, {"member": "6.25% of the Ga sites (2.7×10²¹ cm⁻³)", "HSE06": 3.035, "r²SCAN": 2.184, "TASK": 2.813, "LAK": 2.527}], "agreement": {"margin": 0.01, "all methods": {"on_each_member's_sign": {"agree": 3, "disagree": 0}, "on_each_pair's_order": {"agree": 3, "disagree": 0}}, "TASK against r²SCAN": {"on_each_member's_sign": {"agree": 3, "disagree": 0}, "on_each_pair's_order": {"agree": 3, "disagree": 0}, "mean_difference": 0.643, "mean_absolute_difference_as_percent_of_the_mean_size": 28.5, "mean_absolute_difference_in_changes_between_members_as_percent_of_their_mean_size": 19.5}, "LAK against r²SCAN": {"on_each_member's_sign": {"agree": 3, "disagree": 0}, "on_each_pair's_order": {"agree": 3, "disagree": 0}, "mean_difference": 0.358, "mean_absolute_difference_as_percent_of_the_mean_size": 15.9, "mean_absolute_difference_in_changes_between_members_as_percent_of_their_mean_size": 19.5}, "HSE06 against r²SCAN": {"on_each_member's_sign": {"agree": 2, "disagree": 0}, "on_each_pair's_order": {"agree": 1, "disagree": 0}, "mean_difference": 0.858, "mean_absolute_difference_as_percent_of_the_mean_size": 38.5, "mean_absolute_difference_in_changes_between_members_as_percent_of_their_mean_size": 15.7}}}, {"quantity": "the change in the gap between the host's band edges, at the undoped lattice, in eV", "methods_and_checks": ["Plane-wave PAW calculations in VASP 6.6.1 (our patched build) of ordered supercells with the undoped lattice, on r²SCAN's structures (with rVV10 in a layered host), with no spin–orbit coupling. Our own script unfolds their bands onto the host's. None of these functionals has the carriers' dynamical screening, which narrows a real doped crystal's gap, and only the hybrid has part of their exchange. The gap's narrowing by carriers missed our check: for Si in β-Ga₂O₃ and Zn in GaAs, HSE06 gave only about 12% of that inferred from measurements, and the meta-GGAs about 5%. For 11 isovalent dopants in tetrahedral hosts and In₂O₃, HSE06's change of gap, with the lattice free, always had the measured sign, and a median error of 0.02 eV, or 18% (15 to 34% in the meta-GGAs). It missed our check on the differences between one host's dopants. The array's shape matters. For 147 dopants in two shapes of cell, scaled to one concentration, r²SCAN's change of gap differed by a median of 0.012 eV (28% of it), and for one in ten by over 0.04 eV, or more than its own size. The edges are the host's own, at Γ and at Γ, and each is the mean of any states that the dopant splits, at one k-point of the cell. Its own states, a split-off one or another valley may lie further into the gap."], "members": [{"member": "1.39% of the Ga sites (6.1×10²⁰ cm⁻³)", "r²SCAN": -0.022, "TASK": -0.027, "LAK": -0.029}, {"member": "2.78% of the Ga sites (1.2×10²¹ cm⁻³)", "HSE06": -0.061, "r²SCAN": -0.053, "TASK": -0.065, "LAK": -0.066}, {"member": "6.25% of the Ga sites (2.7×10²¹ cm⁻³)", "HSE06": -0.163, "r²SCAN": -0.142, "TASK": -0.173, "LAK": -0.176}], "agreement": {"margin": 0.01, "all methods": {"on_each_member's_sign": {"agree": 3, "disagree": 0}, "on_each_pair's_order": {"agree": 3, "disagree": 0}}, "TASK against r²SCAN": {"on_each_member's_sign": {"agree": 3, "disagree": 0}, "on_each_pair's_order": {"agree": 3, "disagree": 0}, "mean_difference": -0.016, "mean_absolute_difference_as_percent_of_the_mean_size": 22.1, "mean_absolute_difference_in_changes_between_members_as_percent_of_their_mean_size": 21.7}, "LAK against r²SCAN": {"on_each_member's_sign": {"agree": 3, "disagree": 0}, "on_each_pair's_order": {"agree": 3, "disagree": 0}, "mean_difference": -0.018, "mean_absolute_difference_as_percent_of_the_mean_size": 24.9, "mean_absolute_difference_in_changes_between_members_as_percent_of_their_mean_size": 22.5}, "HSE06 against r²SCAN": {"on_each_member's_sign": {"agree": 2, "disagree": 0}, "on_each_pair's_order": {"agree": 1, "disagree": 0}, "mean_difference": -0.0145, "mean_absolute_difference_as_percent_of_the_mean_size": 14.9, "mean_absolute_difference_in_changes_between_members_as_percent_of_their_mean_size": 14.6}}}, {"quantity": "the change in the gap once the lattice is free, in eV", "methods_and_checks": ["Plane-wave PAW calculations in VASP 6.6.1 (our patched build) of ordered supercells with the undoped lattice, on r²SCAN's structures (with rVV10 in a layered host), with no spin–orbit coupling. Our own script unfolds their bands onto the host's. None of these functionals has the carriers' dynamical screening, which narrows a real doped crystal's gap, and only the hybrid has part of their exchange. The gap's narrowing by carriers missed our check: for Si in β-Ga₂O₃ and Zn in GaAs, HSE06 gave only about 12% of that inferred from measurements, and the meta-GGAs about 5%. For 11 isovalent dopants in tetrahedral hosts and In₂O₃, HSE06's change of gap, with the lattice free, always had the measured sign, and a median error of 0.02 eV, or 18% (15 to 34% in the meta-GGAs). It missed our check on the differences between one host's dopants. The array's shape matters. For 147 dopants in two shapes of cell, scaled to one concentration, r²SCAN's change of gap differed by a median of 0.012 eV (28% of it), and for one in ten by over 0.04 eV, or more than its own size. The edges are the host's own, at Γ and at Γ, and each is the mean of any states that the dopant splits, at one k-point of the cell. Its own states, a split-off one or another valley may lie further into the gap. To that is added the undoped host's change of gap, in r²SCAN, under the strain that would free the doped cell."], "members": [{"member": "1.39% of the Ga sites (6.1×10²⁰ cm⁻³)", "r²SCAN": 0.031, "TASK": 0.027, "LAK": 0.025}, {"member": "2.78% of the Ga sites (1.2×10²¹ cm⁻³)", "HSE06": 0.047, "r²SCAN": 0.055, "TASK": 0.042, "LAK": 0.042}, {"member": "6.25% of the Ga sites (2.7×10²¹ cm⁻³)", "HSE06": 0.07, "r²SCAN": 0.09, "TASK": 0.06, "LAK": 0.057}], "agreement": {"margin": 0.01, "all methods": {"on_each_member's_sign": {"agree": 3, "disagree": 0}, "on_each_pair's_order": {"agree": 3, "disagree": 0}}, "TASK against r²SCAN": {"on_each_member's_sign": {"agree": 3, "disagree": 0}, "on_each_pair's_order": {"agree": 3, "disagree": 0}, "mean_difference": -0.0157, "mean_absolute_difference_as_percent_of_the_mean_size": 26.7, "mean_absolute_difference_in_changes_between_members_as_percent_of_their_mean_size": 44.1}, "LAK against r²SCAN": {"on_each_member's_sign": {"agree": 3, "disagree": 0}, "on_each_pair's_order": {"agree": 3, "disagree": 0}, "mean_difference": -0.0173, "mean_absolute_difference_as_percent_of_the_mean_size": 29.5, "mean_absolute_difference_in_changes_between_members_as_percent_of_their_mean_size": 45.8}, "HSE06 against r²SCAN": {"on_each_member's_sign": {"agree": 2, "disagree": 0}, "on_each_pair's_order": {"agree": 1, "disagree": 0}, "mean_difference": -0.014, "mean_absolute_difference_as_percent_of_the_mean_size": 19.3, "mean_absolute_difference_in_changes_between_members_as_percent_of_their_mean_size": 34.3}}}, {"quantity": "the lattice's mean linear strain over the dopants' density, in Å³", "methods_and_checks": ["r²SCAN in VASP 6.6.1 (our patched build): the stress of an ordered supercell, relaxed at the undoped lattice, over the host's stiffness. Against measured lattices, for 17 dopants in Si, Ge, diamond, GaAs, GaSb and two oxides, the median error in the strain over the dopants' density was 0.25 Å³, or 9%, with every sign right, which passed our check. In those oxides, Nb's in SrTiO₃ was 1% too large, and Sn's in In₂O₃ 37% too small. It has no layered host."], "members": [{"member": "1.39% of the Ga sites (6.1×10²⁰ cm⁻³)", "r²SCAN": -4.3}, {"member": "2.78% of the Ga sites (1.2×10²¹ cm⁻³)", "r²SCAN": -4.23}, {"member": "6.25% of the Ga sites (2.7×10²¹ cm⁻³)", "r²SCAN": -4.0}]}]}